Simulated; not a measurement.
{"formula": "Ba2SrMg9", "space_group": "R-3m", "property": "electric field gradients and quadrupole couplings", "method": {"name": "r²SCAN", "program": "dft", "known_error": "In our tests on 74 crystals, 83 quadrupole couplings of various elements lay typically 10% from the measured ones, and within 25% four times in five, though small ones can be far off."}, "notes": ["The gradients are for atoms at rest. Vzz is the tensor's principal value of largest size. A coupling is the size of eQVzz/h, for the isotope's tabulated quadrupole moment Q (Stone, IAEA, INDC(NDS)-0833, 2021). A site's number counts its element's sites in the structure's order."], "caution": "Some of these results are doubtful; see the notes after them.", "structure": {"cell": {"a": 6.441, "c": 31.111}, "sites": [["Ba", "6c", 0, 0, 0.1435], ["Sr", "3a", 0, 0, 0], ["Mg", "3b", 0, 0, 0.5], ["Mg", "6c", 0, 0, 0.3337], ["Mg", "18h", 0.1669, 0.8331, 0.2532]], "relaxed_in": "r²SCAN", "starting_structure": "a calculated one from the Alexandria database"}, "values": {"sites": {"Ba": {"Vzz_1e21_V_per_m2": -3.16, "asymmetry": 0.0, "isotope": "137Ba", "quadrupole_coupling_size_MHz": 18.0, "highest_NQR_line_MHz": 9.01}, "Sr": {"Vzz_1e21_V_per_m2": 1.7, "asymmetry": 0.0, "isotope": "87Sr", "quadrupole_coupling_size_MHz": 12.5, "highest_NQR_line_MHz": 2.09}, "Mg1": {"Vzz_1e21_V_per_m2": 0.04}, "Mg2": {"Vzz_1e21_V_per_m2": -0.62, "asymmetry": 0.0, "Vzz_axis": "along c", "isotope": "25Mg", "quadrupole_coupling_size_MHz": 2.97, "highest_NQR_line_MHz": 0.892}, "Mg3": {"Vzz_1e21_V_per_m2": 0.28, "asymmetry": 0.6, "Vzz_axis": "at right angles to c", "isotope": "25Mg", "quadrupole_coupling_size_MHz": 1.35, "highest_NQR_line_MHz": 0.382}}}, "ground_state": {"method": "r²SCAN", "program": "dft", "energy_above_hull_meV_per_atom": 31, "magnetic_order": "none"}, "notes_on_the_results": {"notes": ["At Mg1, a coarser mesh of k-points changes the gradient by 53%.", "At Mg2, a coarser mesh of k-points changes the gradient by 12%.", "At Ba and Sr, a coarser mesh of k-points may change the gradient by up to a quarter, or by 0.04 × 10²¹ V/m² where it is small.", "At Mg1 the asymmetry comes out as 0.00, with Vzz along c, and 25Mg's coupling and highest NQR line as 0.19 and 0.057 MHz. Only Vzz is given as a value, and it shows only that the gradient is near zero, since in a metal so small a one may be mostly the k-mesh's noise."]}, "run_times": {"this_property": ["r²SCAN single point with electric field gradients (12 atoms, 500 k-points): 12 s on 16 vCPUs (AMD EPYC).", "r²SCAN single point with electric field gradients (12 atoms, 256 k-points): 17 s on 4 vCPUs (AMD EPYC).", "Together these used 4.3 vCPU-minutes."]}}